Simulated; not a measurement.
{"formula": "La2CuCoO6", "space_group": "P2_1/c", "property": "magnetic ground state among collinear orders", "method": {"name": "r²SCAN+U (U = 2.3 eV on Co)", "program": "dft", "known_error": "On oxides and halides with a U in our tests, it told rightly whether a magnet has a net moment or is an antiferromagnet in 158 of 184, missed measured ordered moments by 0.3 μB on average, and gave an order to 10 of 11 that really have none. Its competing phases and elements may have used one too. Put on one zero, their energies agreed within 0.13 meV per atom in nine of ten, but about one magnetic run in fifty ended in another state."}, "notes": ["The moments are spins alone, and a site's is that within a sphere whose radius is about 0.4 of its atom's shortest bond.", "A label such as O1 counts that element's sites, in the structure's order.", "r²SCAN binds monovalent Cu in oxides too weakly against divalent Cu and the metal, by about 0.1 eV for each Cu atom in our test against measurement. So it makes Cu₂O unstable against CuO and Cu, though the real one is stable."], "caution": "Some of these results are doubtful; see the notes after them.", "structure": {"cell": {"a": 5.526, "b": 5.42, "c": 9.544, "beta": 125.2}, "sites": [["La", "4e", 0.2535, 0.0196, 0.7501], ["Cu", "2a", 0, 0, 0], ["Co", "2d", 0.5, 0, 0.5], ["O", "4e", 0.1819, 0.0042, 0.249], ["O", "4e", 0.2653, 0.7253, 0.0347], ["O", "4e", 0.308, 0.2308, 0.0365]], "relaxed_in": "r²SCAN+U (U = 2.3 eV on Co)", "starting_structure": "a calculated one from the Alexandria database"}, "values": {"magnetic_order": "ferrimagnetic", "kind_of_order_is_decided_in_this_method": true, "net_moment_μB_per_formula_unit": 2.0, "magnetisation_T": 0.2, "site_moments_μB": {"Cu": -0.87, "Co": 2.79, "O1": -0.04}, "list_of_orders": [{"order": "parallel spins on Co with Cu opposed", "energy_meV_per_magnetic_atom": 0}, {"order": "spins opposed in none of the Co–Co pairs at 5.42 Å, half at 5.49 Å and none at 5.53 Å", "energy_meV_per_magnetic_atom": 56}, {"order": "spins opposed in half of the Co–Co pairs at 5.42 Å, 1/4 at 5.49 Å and none at 5.53 Å", "energy_meV_per_magnetic_atom": 90}, {"order": "spins opposed in all of the Co–Co pairs at 5.42 Å, half at 5.49 Å and none at 5.53 Å", "energy_meV_per_magnetic_atom": 118}, {"order": "spins opposed in none of the Co–Co pairs at 5.42 Å, half at 5.49 Å and all at 5.53 Å (0.7 μB on Cu and 1.7 to 2.0 μB on Co)", "energy_meV_per_magnetic_atom": 132}]}, "ground_state": {"method": "r²SCAN+U", "program": "dft", "energy_above_hull_meV_per_atom": 2}, "notes_on_the_results": {"notes": ["By their coarse meshes of k-points, the list's energies can be several meV off.", "Spins are opposed in all of the Co–Cu pairs at 3.87 Å and in all at 3.90 Å. The pairs that O bridges at over 140° are Co–O–Cu at 3.87 Å (161°) and 3.90 Å (158°), all opposed.", "This is the lowest state found from 17 collinear starts. The list's distances and energies, per Cu or Co atom, are from rougher runs with fewer k-points, on the structure relaxed from parallel spins. An order that turns over less often, as with two layers up and two down, lies closer to parallel spins, at +53 meV per Cu or Co atom with the full k-points, but isn't counted as the best other state. At least one more order whose period is longer than the shortest in its direction lies closer too, and isn't counted either. The list leaves out further states, from +95 up. In the list, the state at +132 is a metal.", "The electrons with a U may settle in several states, and this is the lowest that a search found in this cell.", "The crystal has moments on Cu, which has no U, and in our tests on such compounds the gap in r²SCAN+U was typically a third of HSE06's."]}}